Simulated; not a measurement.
{"formula": "SrZrV2O8", "space_group": "P-3m1", "property": "refractive index and optical absorption", "method": {"name": "r²SCAN by independent particles, moved to HSE06's gap, without excitons, local fields, phonons or spin–orbit coupling", "program": "dft", "known_error": "In our tests on 54 crystals with direct gaps over 1.2 eV, it missed the refractive index measured below the gap by 3% on average, while Abbe numbers were about a quarter too high, and absorption near the edge was often only half the measured."}, "notes": ["The onsets share the error of HSE06's gap. In our tests on 35 oxides of early transition metals to which it gave over 4 eV, HSE06's gap was always wider than the measured one, mostly an edge of absorption, by 1.0 eV on average.", "The remaining notes are on the crystal's structure and ground state.", "In our tests on thirteen oxides of pentavalent V, the gap in r²SCAN was from 13% narrower than the measured one to 30% wider, and more often wider."], "structure": {"cell": {"a": 5.61, "c": 6.902}, "sites": [["Sr", "1a", 0, 0, 0], ["Zr", "1b", 0, 0, 0.5], ["V", "2d", "1/3", "2/3", 0.2285], ["O", "2d", "1/3", "2/3", 0.9921], ["O", "6i", 0.1637, 0.8363, 0.3062]], "relaxed_in": "r²SCAN", "starting_structure": "a calculated one from the Alexandria database"}, "values": {"refractive_index_at_long_wavelengths": 1.95, "electronic_permittivity": 3.79, "refractive_index_at_589_nm": 2.0, "refractive_index_at_589_nm_by_polarisation": {"across c": 1.97, "along c": 2.05}, "birefringence_at_long_wavelengths": 0.079, "birefringence_at_589_nm": 0.078, "abbe_number": 25, "onset_of_direct_absorption_at_1_per_μm_eV": 4.8, "onset_above_band_gap_eV": 0.24, "onset_of_direct_absorption_at_10_per_μm_eV": 4.89, "direct_absorption_at_589_nm_per_μm": 0, "efficiency_of_an_ideal_solar_cell_0.5_μm_thick_by_direct_absorption_percent": 0.0}, "ground_state": {"method": "r²SCAN", "program": "dft", "energy_above_hull_meV_per_atom": 18, "magnetic_order": "none"}, "notes_on_the_results": {"notes": ["Every transition is moved up by 1.12 eV, which makes the least direct gap 4.56 eV, as in HSE06. That is also its band gap.", "The transition across r²SCAN's least direct gap, at Γ, is forbidden or nearly so: its Kane energy 2|p|²/m is under 0.01 eV. The first transition at that point whose mean Kane energy is 1 eV or more lies 0.24 eV higher.", "The polarisations' onsets lie close together: their spread, from where one reaches 1 per μm to where all do, is 0.07 eV.", "Up to 12 eV, the mean ε₂, smoothed by 0.1 eV, has 6 peaks, of which the lowest in energy and the most prominent are 5.6 at 5.5 eV, 5.2 at 7.0 eV, 4.6 at 8.4 eV and 4.5 at 9.6 eV."]}, "run_times": {"this_property": ["HSE06 single point with band energies (12 atoms, 36 k-points, bands at 3 k-points): 15 s on 16 vCPUs (AMD EPYC).", "r²SCAN single point with independent-particle optics (12 atoms, 100 k-points, 108 bands, k·p interpolation between the k-points): 49 s on 4 vCPUs (AMD EPYC).", "r²SCAN single point with independent-particle optics (12 atoms, 100 k-points, 1 k-point for the optics, 41 empty bands): 13 s on 4 vCPUs (AMD EPYC).", "Together these used 8.1 vCPU-minutes."]}}